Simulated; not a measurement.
{"formula": "CuScS2", "space_group": "C2/m", "property": "Bader charges", "method": {"name": "r²SCAN, with Bader's analysis of the density", "program": "our DFT code", "known_error": "In our tests on over 100 crystals, our DFT code's and VASP's mean charges of an element differed by 0.01 e in the median, and by about 0.3 e at most, in perchlorates, where our DFT code's match a calculation with all the electrons."}, "notes": ["A Bader charge is not an oxidation state: in a salt it's usually smaller, and in an alloy it also counts how the atoms share the space.", "Our own script averages the atoms' charges, and gives any maximum of the density on a bond between two like atoms of a non-metal or metalloid to those atoms.", "The remaining notes are on the crystal's structure and ground state.", "r²SCAN puts Cu's and Ag's filled d levels too high, so such a compound's gap is typically 0.6 to 1.1 eV too narrow, and can close."], "caution": "The crystal's structure or ground state is in some doubt; see the notes after the results.", "values": {"mean_charges_e": {"Cu": 0.52, "Sc": 1.84, "S": -1.18}, "mean_basin_volumes_Å3": {"Cu": 13.8, "Sc": 10.1, "S": 25.8}}, "structure": {"cell": {"a": 12.903, "b": 3.701, "c": 6.491, "beta": 102.91}, "sites": [["Cu", "4i", 0.0454, 0, 0.1993], ["Sc", "4i", 0.2647, 0, 0.2538], ["S", "4i", 0.1316, 0, 0.8805], ["S", "4i", 0.3621, 0, 0.6422]], "relaxed_in": "r²SCAN", "starting_structure": "a calculated one from the Alexandria database"}, "ground_state": {"method": "r²SCAN", "program": "our DFT code", "energy_above_hull_meV_per_atom": 28, "magnetic_order": "none"}, "notes_on_the_results": {"notes": ["The remaining notes are on the crystal's structure and ground state.", "The crystal lies 28 meV per atom above another structure of this formula, a measured one (COD 1527295) in space group P3m1."]}, "run_times": {"this_property": ["Our DFT code, r²SCAN single point with Bader charges (8 atoms, 240 k-points): 18 s on 4 vCPUs (Intel Xeon)."]}}